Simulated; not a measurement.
{"formula": "Fr3NbF8", "space_group": "I-42m", "property": "refractive index and optical absorption", "method": {"name": "r²SCAN by independent particles, moved to HSE06's gap, without excitons, local fields, phonons or spin–orbit coupling", "program": "dft", "known_error": "In our tests on 54 crystals with direct gaps over 1.2 eV, it missed the refractive index measured below the gap by 3% on average, while Abbe numbers were about a quarter too high, and absorption near the edge was often only half the measured."}, "notes": ["The onsets share the error of HSE06's gap. We have no test on such crystals, and in our tests on other compounds of early transition metals HSE06 was usually wider than the measured gap, mostly an edge of absorption, by 0.4 to 1.0 eV.", "Coordinates of k are in the reciprocal axes of the conventional cell.", "The remaining notes are on the crystal's structure and ground state.", "Nearly all the compounds of Fr from which the hull is built are copies of like elements' compounds, so a missing competing phase is likelier than usual.", "The gap of a halide in r²SCAN is typically 25 to 35% too narrow, by our tests."], "caution": "Some of these results are doubtful; see the notes after them.", "structure": {"cell": {"a": 7.283, "c": 9.216}, "sites": [["Fr", "2a", 0, 0, 0], ["Fr", "4d", 0, 0.5, 0.25], ["Nb", "2b", 0, 0, 0.5], ["F", "8i", 0.1157, 0.1157, 0.3206], ["F", "8i", 0.1863, 0.1863, 0.5623]], "relaxed_in": "r²SCAN", "starting_structure": "a guess, made by putting other elements into another crystal's structure, with its cell estimated from like compounds, by learned potentials and a fit to DFT's volumes"}, "values": {"refractive_index_at_long_wavelengths": 1.6, "electronic_permittivity": 2.55, "refractive_index_at_589_nm": 1.61, "refractive_index_at_589_nm_by_polarisation": {"across c": 1.6, "along c": 1.62}, "birefringence_at_long_wavelengths": 0.013, "birefringence_at_589_nm": 0.013, "abbe_number": 68, "onset_of_direct_absorption_at_1_per_μm_eV": 6.61, "onset_above_band_gap_eV": 0.5, "onset_of_direct_absorption_at_10_per_μm_eV": 7.39, "direct_absorption_at_589_nm_per_μm": 0, "efficiency_of_an_ideal_solar_cell_0.5_μm_thick_by_direct_absorption_percent": 0.0}, "ground_state": {"method": "r²SCAN", "program": "dft", "energy_above_hull_meV_per_atom": 0, "magnetic_order": "none"}, "notes_on_the_results": {"notes": ["Every transition is moved up by 1.50 eV, which makes the least direct gap 6.12 eV, as in HSE06. That is also its band gap, to within 0.02 eV.", "The transition across r²SCAN's least direct gap, at the zone-boundary point k = (0, 0, 1), is weak: its Kane energy 2|p|²/m is 0.01 eV, as a mean over polarisations (0.02 across c and 0.00 along c). That is summed over the 2 transitions within about 0.03 eV of the lowest. No transition at that point up to 3.0 eV higher has a mean Kane energy of 1 eV.", "Direct absorption that is under 1 per μm, but can still matter in a thick piece, begins at the least direct gap of 6.12 eV.", "Some polarisation reaches 1 per μm at 6.19 eV, but from 6.24 to 6.60 eV none does, and only at 6.61 eV do they all. By axis, it is first reached at 6.61 eV across c and 6.19 eV along c. In between, the strongest absorption falls back to 0.00 per μm, at 6.43 eV.", "Up to 13 eV, the mean ε₂, smoothed by 0.1 eV, has 6 peaks, of which the lowest in energy and the most prominent are 0.30 at 6.8 eV, 1.1 at 7.7 eV, 3.1 at 10.1 eV and 3.4 at 11.6 eV.", "Spin–orbit coupling, which is left out, narrows the least direct gap by 0.11 eV, and may move the onsets by as much.", "A weaker band lies below the main absorption, and the onset at 1 per μm may be either's."]}, "run_times": {"this_property": ["HSE06 single point with band energies (12 atoms, 3×3×3 k-mesh, bands at 4 k-points): 17 s on 16 vCPUs (AMD EPYC).", "r²SCAN single point with independent-particle optics, 2 runs (12 atoms, 75 k-points): 34 s (1 k-point for the optics, 33 empty bands) and 3.4 min (53 empty bands, k·p interpolation between the k-points) on 4 vCPUs.", "Together these used 21 vCPU-minutes."]}}